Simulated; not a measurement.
{"formula": "Tl2ZnSiTe4", "space_group": "I-42m", "property": "spin–orbit splittings at the band edges", "method": {"name": "r²SCAN with spin–orbit coupling", "program": "dft", "known_error": "In our tests on 11 semiconductors with no atom heavier than tellurium, r²SCAN's split-off energies were typically 5% under the measured ones (in Carrier and Wei, arXiv:cond-mat/0403409), while its gaps are usually too narrow, and its spin splittings have had only one test against measurement (Sakano et al., arXiv:1205.3005)."}, "notes": ["The bands, and so the gap, were made self-consistent with spin–orbit coupling, with no atom moved.", "Coordinates of k are in the reciprocal axes of the conventional cell.", "The remaining notes are on the crystal's structure and ground state.", "The ground state's two gaps alone don't show whether spin–orbit coupling has inverted the bands.", "Without spin–orbit coupling, a narrow gap in r²SCAN+rVV10 of a compound of Sb, Te, Hg or Tl can be too wide as well as too narrow.", "With spin–orbit coupling a gap in r²SCAN+rVV10 is usually too narrow, unless the bands are inverted, so it needn't be nearer the real one than the gap without."], "caution": "Some of these results are doubtful; see the notes after them.", "values": {"r²SCAN_gap_without_the_coupling_eV": 0.78, "r²SCAN_gap_with_the_coupling_eV": 0.55, "valence_top_at": "near k = (0, 0, 0.75)", "conduction_bottom_at": "near k = (0.98, 0, 0)", "valence_spin_splitting_meV": 0, "conduction_spin_splitting_meV": 10, "conduction_spin_splitting_coefficient_α_eV_Å": 0.31}, "structure": {"cell": {"a": 8.449, "c": 6.776}, "sites": [["Tl", "4c", 0, 0.5, 0], ["Zn", "2a", 0, 0, 0], ["Si", "2b", 0, 0, 0.5], ["Te", "8i", 0.1658, 0.1658, 0.2654]], "relaxed_in": "r²SCAN+rVV10", "starting_structure": "a calculated one, made by putting other elements into a structure from the Materials Project or the Crystallography Open Database and relaxing it with the learned potential PET-OMat"}, "ground_state": {"method": "r²SCAN+rVV10", "program": "dft", "energy_above_hull_meV_per_atom": 0, "magnetic_order": "none"}, "notes_on_the_results": {"notes": ["In so narrow a gap the coupling may have inverted the bands, which this calculation doesn't check.", "Without the coupling, neither edge is a threefold level that lies clear of the other bands, so no split-off energy is given.", "Spins at the valence edge: the band's two branches lie within 1 meV of each other. The edge is a valley away from the k-points at which time reversal makes them meet, so it has no linear coefficient. Of such points the band comes nearest to the edge at the zone-boundary point k = (1, 0, 0), 20 meV lower, near which its branches part by 2αk, with α of 0.06 eV Å across [0 0 1] and next to nothing along it.", "Spins at the conduction edge: the band's two branches lie 9.6 meV apart. The edge lies 0.015 Å⁻¹ from the zone-boundary point k = (1, 0, 0), where time reversal makes them meet, and 2.6 meV lower than the band there. Near that point they part by 2αk, with a linear coefficient α of 0.31 eV Å across [0 0 1] and next to nothing along it. The spins turn the opposite way to k as k goes round the point, in Dresselhaus's pattern. Their component along any one axis makes up at most 50% of their squared length, with each direction of k weighted by its splitting squared. Rashba's pattern makes up 0% of the spins' squared length, with the same weights."]}, "run_times": {"this_property": ["r²SCAN single point, 2 runs (8 atoms): 7 s (45 k-points) and 17 s (192 k-points) on 4 vCPUs.", "r²SCAN single point with band energies, 2 runs (8 atoms, 96 k-points): 12 s (bands at 8 k-points) and 15 s (bands at 59 k-points) on 4 vCPUs.", "r²SCAN+SOC single point with band energies (8 atoms, 4×4×4 k-mesh, with a search for the band edges over many further k-points): 18 s on 16 vCPUs (AMD EPYC).", "Together these used 8.2 vCPU-minutes."]}}